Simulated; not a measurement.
{"material": "GaN with Mg on 8.33% of the cation sites and Ti on 8.33% of the cation sites, stress-free", "series": ["Wurtzites with 4 Mg on cation sites and 4 Ti on cation sites, in a cell of 48 formula units, stress-free: the host changes", "GaN with n Mg on cation sites and n Ti on cation sites, in a cell of 48 formula units, stress-free: the number n changes", "GaN with 4 X on cation sites and 4 Ti on cation sites, in a cell of 48 formula units, stress-free: the element X changes", "GaN with 4 Mg on cation sites and 4 X on cation sites, in a cell of 48 formula units, stress-free: the element X changes"], "method": "Plane-wave PAW DFT in our DFT code, with static nuclei, in a neutral periodic cell of 48 formula units, Ga40Mg4Ti4N48. Structures were searched with the learned potential PET-MAD, which also proposed the steps, and relaxed on r²SCAN+rVV10's forces at the k-point (¼, ¼, ¼). Values in r²SCAN, PBEsol and LDA are each relaxed again in that functional, on its own lattice, and HSE06's are single points on the r²SCAN+rVV10 structures. Energies, gaps and charges are taken on four k-points that include Γ, after a search for lower electronic states, which also tries spin in the main method, and in the others if the gap is narrow. A gap is between the last filled and the first empty level there, a defect's included. The smooth cutoff is centred at 570 eV, or 510 eV in HSE06. The cell's size and c/a are free, and it keeps its hexagonal or cubic shape. The cations are in one fixed quasi-random arrangement. Coordinations are Hoppe's effective ones, with their weighted bond lengths. The layered structure is the wurtzite's own cell, relaxed with each column's mean buckling held at zero, so it needn't be a minimum. Rock salt and zinc blende have a quasi-random arrangement of their own. Two cells' levels are lined up by the mean electrostatic potential at their N atoms. There is no vibrational, surface or interface energy.", "known_errors": ["The checks against measurements give mean differences, for r²SCAN+rVV10 unless another method is named. Our marks were set beforehand. A value's is in brackets, and changes between compositions or stresses have to be within 50% of their size, with 80% going the right way.", "The lattice constant a, against AlScN and GaScN films: 0.8% off on 13 values (mark 1%); the changes are 31% off; 9 of 9 go the right way. This met our marks.", "The ratio c/a, against AlScN, AlBN, GaScN and ZnMgO films: 0.9% off on 20 values (mark 1.5%); the changes are 33% off; 12 of 12 go the right way. This met our marks.", "The HSE06 gap, against AlScN, AlBN, AlYN and ZnMgO films: 12% off on 13 values (mark 10%); the changes are 39% off; 7 of 8 go the right way. This missed our marks.", "The dopant's share past which rock salt is lower than wurtzite, against where it first appears in films: 33% off on 4 values (mark 25%). This missed our marks. It's 49% against 35 to 40% in AlScN, 37% against 58% in ZnMgO, and 19% against 30% in AlCrN.", "Other dopants weren't checked, nor the effects of vacancies or strain.", "VASP's r²SCAN+rVV10 differs by 1% on 7 energies (of 339 meV per formula unit on average).", "In undoped crystals, on 33 energies (of 350 meV per formula unit on average), the differences from the RPA are 3% for r²SCAN+rVV10, 5% for r²SCAN, 9% for PBEsol, 6% for LDA and 4% for HSE06.", "A doped cell's stress-free phases are searched twice, the second time harder. So a lower form may remain.", "Another quasi-random arrangement of the dopants changed 36 energies between phases by 5% on average, and 27 meV per formula unit at most."], "energy_over_the_wurtzite_phase_meV_per_formula_unit": {"layered hexagonal (held flat)": {"r²SCAN+rVV10": 350.8, "r²SCAN": 359.5, "PBEsol": 331.3, "LDA": 341.1, "HSE06": 356.8, "methods_agree_on_the_sign": "yes"}, "rock salt": {"r²SCAN+rVV10": 642.5, "r²SCAN": 697.5, "PBEsol": 613.4, "LDA": 619.8, "HSE06": 706.2, "methods_agree_on_the_sign": "yes"}, "zinc blende": {"r²SCAN+rVV10": 8.0, "r²SCAN": 8.5, "PBEsol": 5.8, "LDA": 4.5, "HSE06": 12.4, "methods_agree_on_the_sign": "yes"}}, "lowest_of_these": {"r²SCAN+rVV10": "wurtzite", "r²SCAN": "wurtzite", "PBEsol": "wurtzite", "LDA": "wurtzite", "HSE06": "wurtzite"}, "changes": {"from": "GaN, stress-free", "the layered hexagonal (held flat) phase's energy over the wurtzite phase's, in meV per formula unit": {"r²SCAN+rVV10": -139.4, "r²SCAN": -135.9, "PBEsol": -136.8, "LDA": -145.9, "HSE06": -132.9, "methods_agree_on_the_sign": "yes"}, "the rock salt phase's energy over the wurtzite phase's, in meV per formula unit": {"r²SCAN+rVV10": -248.8, "r²SCAN": -249.6, "PBEsol": -247.1, "LDA": -260.8, "HSE06": -248.9, "methods_agree_on_the_sign": "yes"}, "the zinc blende phase's energy over the wurtzite phase's, in meV per formula unit": {"r²SCAN+rVV10": -5.7, "r²SCAN": -5.5, "PBEsol": -5.8, "LDA": -6.3, "HSE06": -6.5, "methods_agree_on_the_sign": "yes"}, "the wurtzite phase's gap, in eV": {"r²SCAN+rVV10": -0.28, "r²SCAN": -0.26, "PBEsol": -0.09, "LDA": -0.37, "HSE06": -0.28, "methods_agree_on_the_sign": "yes"}, "the wurtzite phase's last filled and first empty levels, in eV": {"HSE06": [0.04, -0.24]}}, "phases": {"wurtzite": {"search": "PET-MAD relaxed 51 starts, of which 51 kept this phase, and r²SCAN+rVV10 refined 2.", "r²SCAN+rVV10": {"a_A": 3.204, "c_A": 5.173, "c_over_a": 1.615, "mean_u": 0.379, "least_and_most_buckling_of_a_column_A": [0.57, 0.67], "volume_per_cation_site_A3": 23.0, "by_element": {"Ga": {"coordination": 4.0, "bond_A": 1.945, "bader_charge_e": 1.66}, "Mg": {"coordination": 4.0, "bond_A": 2.045, "bader_charge_e": 1.7}, "Ti": {"coordination": 4.0, "bond_A": 1.928, "bader_charge_e": 2.04}, "N": {"coordination": 3.9, "bond_A": 1.95, "bader_charge_e": -1.7}}}, "r²SCAN": {"a_A": 3.211, "c_A": 5.184}, "PBEsol": {"a_A": 3.209, "c_A": 5.183}, "LDA": {"a_A": 3.179, "c_A": 5.137}, "gap_eV": {"r²SCAN+rVV10": 2.09, "r²SCAN": 2.1, "PBEsol": 1.8, "LDA": 1.76, "HSE06": 2.98}}, "layered hexagonal (held flat)": {"r²SCAN+rVV10": {"a_A": 3.339, "c_A": 4.605, "c_over_a": 1.379, "mean_u": 0.5, "least_and_most_buckling_of_a_column_A": [0.0, 0.0], "volume_per_cation_site_A3": 22.22, "by_element": {"Ga": {"coordination": 3.7, "bond_A": 1.958, "bader_charge_e": 1.7}, "Mg": {"coordination": 4.2, "bond_A": 2.074, "bader_charge_e": 1.71}, "Ti": {"coordination": 4.2, "bond_A": 1.969, "bader_charge_e": 2.07}, "N": {"coordination": 3.8, "bond_A": 1.966, "bader_charge_e": -1.73}}}, "r²SCAN": {"a_A": 3.34, "c_A": 4.639}, "PBEsol": {"a_A": 3.344, "c_A": 4.619}, "LDA": {"a_A": 3.315, "c_A": 4.571}, "gap_eV": {"r²SCAN+rVV10": 1.81, "r²SCAN": 1.8, "PBEsol": 1.51, "LDA": 1.52, "HSE06": 2.72}, "last_filled_and_first_empty_levels'_shifts_from_the_wurtzite_phase_eV": {"HSE06": [0.47, 0.21]}}, "rock salt": {"search": "PET-MAD relaxed 51 starts, of which 51 kept this phase, and r²SCAN+rVV10 refined 2.", "r²SCAN+rVV10": {"a_A": 4.223, "volume_per_cation_site_A3": 18.83, "by_element": {"Ga": {"coordination": 6.0, "bond_A": 2.106, "bader_charge_e": 1.75}, "Ti": {"coordination": 5.8, "bond_A": 2.077, "bader_charge_e": 2.11}, "Mg": {"coordination": 6.0, "bond_A": 2.177, "bader_charge_e": 1.72}, "N": {"coordination": 5.9, "bond_A": 2.108, "bader_charge_e": -1.78}}}, "r²SCAN": {"a_A": 4.232}, "PBEsol": {"a_A": 4.233}, "LDA": {"a_A": 4.194}, "gap_eV": {"r²SCAN+rVV10": 1.86, "r²SCAN": 1.83, "PBEsol": 1.27, "LDA": 1.31, "HSE06": 2.61}, "last_filled_and_first_empty_levels'_shifts_from_the_wurtzite_phase_eV": {"HSE06": [0.09, -0.28]}}, "zinc blende": {"search": "PET-MAD relaxed 51 starts, of which 51 kept this phase, and r²SCAN+rVV10 refined 2.", "r²SCAN+rVV10": {"a_A": 4.514, "volume_per_cation_site_A3": 22.99, "by_element": {"Ga": {"coordination": 4.0, "bond_A": 1.947, "bader_charge_e": 1.65}, "Ti": {"coordination": 4.0, "bond_A": 1.922, "bader_charge_e": 2.03}, "Mg": {"coordination": 4.0, "bond_A": 2.042, "bader_charge_e": 1.69}, "N": {"coordination": 4.0, "bond_A": 1.951, "bader_charge_e": -1.68}}}, "r²SCAN": {"a_A": 4.523}, "PBEsol": {"a_A": 4.521}, "LDA": {"a_A": 4.48}, "gap_eV": {"r²SCAN+rVV10": 2.23, "r²SCAN": 2.23, "PBEsol": 1.76, "LDA": 1.92, "HSE06": 3.1}, "last_filled_and_first_empty_levels'_shifts_from_the_wurtzite_phase_eV": {"HSE06": [0.02, 0.15]}}}, "r²SCAN+rVV10_structure_of_the_wurtzite_phase": {"cell_A": [[9.612, 0.0, 0.0], [0.0, 11.099, 0.0], [0.0, 0.0, 10.346]], "fractional_positions": {"Ga": "0.9990 0.9989 0.9988; 0.1674 0.2481 0.9982; 0.0022 0.1646 0.2512; 0.1647 0.4116 0.2514; 0.0009 0.9989 0.5021; 0.1678 0.2462 0.5029; 0.9993 0.1664 0.7506; 0.1659 0.4141 0.7484; 0.0019 0.5001 0.9961; 0.1664 0.7514 0.9966; 0.9998 0.6675 0.2536; 0.1653 0.9203 0.2525; 0.9991 0.5008 0.5044; 0.1608 0.7553 0.5040; 0.0006 0.6681 0.7496; 0.1667 0.9179 0.7510; 0.3342 0.9987 0.9982; 0.5011 0.2511 0.9984; 0.3333 0.1668 0.2510; 0.4990 0.4110 0.2522; 0.4990 0.2450 0.5040; 0.3352 0.1626 0.7507; 0.3333 0.4992 0.9996; 0.4982 0.7512 0.9930; 0.5026 0.9240 0.2535; 0.5038 0.7558 0.5029; 0.4985 0.9168 0.7506; 0.8319 0.2494 0.9959; 0.6648 0.1637 0.2521; 0.6669 0.9990 0.5031; 0.8335 0.2460 0.5025; 0.6651 0.1668 0.7509; 0.8330 0.4172 0.7503; 0.6642 0.4995 0.9933; 0.8354 0.7519 0.9958; 0.8324 0.9218 0.2531; 0.6690 0.4998 0.5041; 0.8359 0.7527 0.5028; 0.6684 0.6682 0.7482; 0.8350 0.9171 0.7513", "Mg": "0.3328 0.0006 0.5004; 0.4998 0.4147 0.7477; 0.3326 0.6681 0.7496; 0.6670 0.0006 0.9964", "Ti": "0.3317 0.6682 0.2445; 0.3314 0.4989 0.4965; 0.8346 0.4149 0.2479; 0.6684 0.6684 0.2479", "N": "0.9991 0.0006 0.1885; 0.1655 0.2495 0.1877; 0.0000 0.1665 0.4390; 0.1632 0.4164 0.4394; 0.9996 0.0021 0.6896; 0.1661 0.2483 0.6907; 0.9994 0.1671 0.9401; 0.1673 0.4159 0.9393; 0.9996 0.4994 0.1899; 0.1651 0.7495 0.1910; 0.9985 0.6643 0.4396; 0.1587 0.9138 0.4358; 0.0000 0.4995 0.6908; 0.1589 0.7541 0.6880; 0.0008 0.6652 0.9406; 0.1654 0.9169 0.9420; 0.3330 0.9998 0.1896; 0.5010 0.2492 0.1896; 0.3325 0.1754 0.4352; 0.5029 0.4174 0.4409; 0.3317 0.9982 0.6966; 0.4994 0.2417 0.6875; 0.3337 0.1670 0.9414; 0.4977 0.4187 0.9478; 0.3315 0.4995 0.1971; 0.5014 0.7498 0.1919; 0.3327 0.6686 0.4324; 0.5075 0.9142 0.4372; 0.3238 0.4962 0.6725; 0.5081 0.7519 0.6861; 0.3316 0.6646 0.9514; 0.4935 0.9124 0.9383; 0.6683 0.0010 0.1941; 0.8340 0.2518 0.1906; 0.6678 0.1669 0.4400; 0.8348 0.4152 0.4337; 0.6689 0.9999 0.6914; 0.8341 0.2515 0.6892; 0.6668 0.1754 0.9371; 0.8343 0.4184 0.9416; 0.6675 0.5004 0.1919; 0.8334 0.7501 0.1905; 0.6696 0.6654 0.4323; 0.8343 0.9166 0.4409; 0.6749 0.5041 0.6872; 0.8348 0.7504 0.6891; 0.6675 0.6668 0.9413; 0.8411 0.9126 0.9370"}}, "run_times": ["one phase's search with PET-MAD, and its r²SCAN+rVV10 relaxations in our DFT code, 6 runs (96 atoms): 90 to 258 s each on 8 vCPUs (AMD EPYC).", "one route's r²SCAN+rVV10 relaxations and elastic bands in our DFT code, with starts and steps from PET-MAD (96 atoms): 496 s on 8 vCPUs (AMD EPYC).", "r²SCAN+rVV10 single points in our DFT code, with a search for lower electronic states and Bader charges (96 atoms): 364 s on 16 vCPUs (AMD EPYC).", "the phases, bands and saddle relaxed again in r²SCAN, in our DFT code, with steps from PET-MAD (96 atoms): 387 s on 8 vCPUs (AMD EPYC).", "r²SCAN single points in our DFT code, with a search for lower electronic states (96 atoms): 1,150 s on 16 vCPUs (Intel Xeon).", "the phases, bands and saddle relaxed again in PBEsol, in our DFT code, with steps from PET-MAD (96 atoms): 315 s on 8 vCPUs (AMD EPYC).", "PBEsol single points in our DFT code, with a search for lower electronic states (96 atoms): 86 s on 16 vCPUs (AMD EPYC).", "the phases, bands and saddle relaxed again in LDA, in our DFT code, with steps from PET-MAD (96 atoms): 356 s on 8 vCPUs (AMD EPYC).", "LDA single points in our DFT code, with a search for lower electronic states (96 atoms): 84 s on 16 vCPUs (AMD EPYC).", "HSE06 single points in our DFT code, with a search for lower electronic states (96 atoms): 42 s on one H200."]}